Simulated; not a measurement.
{"formula": "Ba4IrSn", "space_group": "C2/c", "property": "relaxed structure and formation energy", "method": {"name": "r²SCAN", "program": "our DFT code", "known_error": "On alloys and other crystals with few anions or none in our tests, it missed measured formation enthalpies by 0.05 eV per atom and volumes by 1.5% on average. Its competing phases and elements may have used any of our builds. Put on one zero, their energies agreed within 0.13 meV per atom in nine of ten, but about one magnetic run in fifty ended in another state."}, "notes": ["A learned potential took the relaxation's first steps, and DFT finished it. No distortion of lower symmetry was looked for, except any that an order of spins or orbitals brings, so the crystal may be unstable against one.", "The values with spin–orbit coupling rest on a further run, with no atom moved and the spins started along c. All the others leave it out. In our tests on six compounds, our DFT code and VASP differed by 0.01 eV per atom on average in the coupling's effect on the formation energy.", "The hull is built from a list of measured and predicted phases of these elements, in the same method. Most of those were relaxed by a learned potential and then loosely by DFT, which in a few left the potential's cell as it was.", "In our tests the cohesive energies of 22 transition metals missed by 0.4 eV per atom on average, and a compound carries its elements' errors in proportion.", "The states at the Fermi level are averaged over about 0.1 eV.", "A label such as Ba1 counts that element's sites, in the structure's order.", "The formation energy is relative to bcc Ba, fcc Ir and grey Sn.", "Our list of phases has no other structure of this formula, so none was compared.", "r²SCAN puts grey tin, the reference for Sn, about 0.1 eV per atom too far below white tin, the metal (against the real difference in Mehl et al., arXiv:2010.07168). So a metal's formation energy can be about 0.1 eV too high for each Sn atom, as our fit to measured intermetallics also finds, with a wide scatter. That changes its energy above the hull only where elemental Sn is a competing phase."], "caution": "Some of these results are doubtful; see the notes after them.", "structure": {"cell": {"a": 10.174, "b": 14.986, "c": 7.136, "beta": 118.29}, "sites": [["Ba", "8f", 0.1121, 0.1653, 0.0745], ["Ba", "8f", 0.2147, 0.4333, 0.3186], ["Ir", "4e", 0, 0.9981, 0.25], ["Sn", "4e", 0, 0.633, 0.25]], "relaxed_in": "r²SCAN", "before_relaxation": {"source": "a calculated one from the Alexandria database", "space_group": "C2/c", "cell": {"a": 9.885, "b": 15.11, "c": 6.878, "beta": 110.38}, "sites": [["Ba", "8f", 0.1116, 0.1643, 0.0515], ["Ba", "8f", 0.2106, 0.4293, 0.3734], ["Ir", "4e", 0, 0.9996, 0.25], ["Sn", "4e", 0, 0.6292, 0.25]]}}, "values": {"formation_energy_eV_per_atom": -0.428, "energy_above_hull_meV_per_atom": 88, "cohesive_energy_eV_per_atom": 3.52, "band_gap_eV": 0.0, "states_at_fermi_level_per_eV_per_atom": 0.4, "unenhanced_sommerfeld_coefficient_mJ_per_K2_per_mol_of_atoms": 0.94, "density_g_per_cm3": 5.96, "volume_Å3_per_atom": 39.92, "magnetic_order": "ferromagnetic", "kind_of_order_is_decided_in_this_method": false, "net_moment_μB_per_formula_unit": 0.84, "formation_energy_with_spin_orbit_eV_per_atom": -0.412, "band_gap_with_spin_orbit_eV": 0.0, "states_at_fermi_level_with_spin_orbit_per_eV_per_atom": 0.43, "dimensions_of_bonding": 3, "is_polar": false, "nearest_neighbours_Å": {"Ba–Ir": 3.19, "Ba–Sn": 3.56}, "neighbours": {"Ba1": "2 Ir at 3.19 and 3.24 Å, 2 Sn at 3.56 and 3.65 Å and 8 Ba at 3.81 to 4.30 Å", "Ba2": "2 Ir at 3.24 and 3.31 Å, 2 Sn at 3.60 and 3.72 Å and 6 Ba at 3.81 to 4.10 Å", "Ir": "8 Ba (2 at 3.19, 4 at 3.24 and 2 at 3.31 Å) and 2 Ir at 3.57 Å", "Sn": "8 Ba at 3.56 to 3.72 Å"}, "lowest_mixture_of_other_formulas": [{"formula": "Ba2Sn", "space_group": "Pnma", "share_of_atoms": 0.5, "formation_energy_eV_per_atom": -0.769, "structure_is_from": "the Materials Project"}, {"formula": "Ba8Ir7", "space_group": "P-6m2", "share_of_atoms": 0.25, "formation_energy_eV_per_atom": -0.312, "structure_is_from": "our own calculations"}, {"formula": "Ba4Ir", "space_group": "Cmmm", "share_of_atoms": 0.25, "formation_energy_eV_per_atom": -0.211, "structure_is_from": "OQMD"}], "energy_above_that_mixture_meV_per_atom": 88}, "notes_on_the_results": {"notes": ["The crystal's relaxation moved far from the starting structure.", "The magnetic order is undecided, since a rougher run with opposed spins, which are slight within the atomic spheres, ended near or below parallel spins and wasn't followed up. DFT often gives a metal weak moments that the real one lacks, so this one's may not be real."]}, "run_times": {"relaxation_and_ground_state": ["The learned potential PET-MAD, first guess at the structure, which DFT may not use (12 atoms): 13 s on 4 vCPUs (AMD EPYC).", "Our DFT code, r²SCAN single point, 2 runs (12 atoms): 26 s (80 k-points, light settings) and 77 s (24 k-points, spin-polarised) on 4 vCPUs (Intel Xeon).", "Our DFT code, r²SCAN single point, 8 runs (12 atoms, 80 k-points, spin-polarised, light settings): 8 to 42 s each on 16 vCPUs, summing to 2.8 min.", "Our DFT code, r²SCAN relaxation, 6 runs (12 atoms): from 16 s (96 k-points, 2 steps) to 1.9 min (192 k-points, spin-polarised, 5 steps) on 16 vCPUs, summing to 5.2 min.", "Our DFT code, r²SCAN single point with band energies (12 atoms, 192 k-points, bands at 158 k-points, spin-polarised): 1.8 min on 16 vCPUs (Intel Xeon).", "Our DFT code, r²SCAN single point with density of states (12 atoms, 54 k-points, 432-point k-mesh for the density of states, spin-polarised): 43 s on 16 vCPUs (Intel Xeon).", "Our DFT code, r²SCAN+SOC single point with density of states (12 atoms, 54 k-points, 432-point k-mesh for the density of states): 3.7 min on 16 vCPUs (Intel Xeon).", "Together these used 3.9 vCPU-hours."]}}